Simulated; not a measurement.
{"formula": "Er6Ni2Ga", "space_group": "Immm", "property": "electric field gradients and quadrupole couplings", "method": {"name": "r²SCAN", "program": "our DFT code", "known_error": "In our tests on 74 crystals, 83 quadrupole couplings of various elements lay typically 10% from the measured ones, and within 25% four times in five, though small ones can be far off."}, "notes": ["The gradients are for atoms at rest. Vzz is the tensor's principal value of largest size. A coupling is the size of eQVzz/h, for the isotope's tabulated quadrupole moment Q (Stone, IAEA, INDC(NDS)-0833, 2021). A site's number counts its element's sites in the structure's order.", "In our tests on five metals of lanthanides with 4f in the core, each relaxed in both codes, our DFT code's and VASP's gradients at atoms other than the lanthanide and Pt differed by up to a quarter, and small ones and their asymmetries by more.", "Any hyperfine field from the 4f moments of Er is left out.", "The remaining notes are on the crystal's structure and ground state.", "Er is calculated as trivalent, with its 4f electrons held in the core, so their moment and levels are left out. Its PAW file is pslibrary's, regenerated with an added f projector that was set by agreement with VASP."], "caution": "Some of these results are doubtful; see the notes after them.", "values": {"sites": {"Er1": {"Vzz_1e21_V_per_m2": null}, "Er2": {"Vzz_1e21_V_per_m2": null}, "Er3": {"Vzz_1e21_V_per_m2": null}, "Ni1": {"Vzz_1e21_V_per_m2": 6.91, "asymmetry": 0.64, "isotope": "61Ni", "quadrupole_coupling_size_MHz": 27.1, "highest_NQR_line_MHz": 14.4}, "Ni2": {"Vzz_1e21_V_per_m2": -5.29, "asymmetry": 0.74, "isotope": "61Ni", "quadrupole_coupling_size_MHz": 20.7, "highest_NQR_line_MHz": 11.3}, "Ga1": {"Vzz_1e21_V_per_m2": 2.12, "asymmetry": 0.96, "Vzz_axis": "along b", "isotope": "69Ga", "quadrupole_coupling_size_MHz": 8.77, "highest_NQR_line_MHz": 5.02}, "Ga2": {"Vzz_1e21_V_per_m2": 2.82, "asymmetry": 0.11, "Vzz_axis": "along b (towards a neighbouring Ni)", "isotope": "69Ga", "quadrupole_coupling_size_MHz": 11.7, "highest_NQR_line_MHz": 5.84}}}, "structure": {"cell": {"a": 9.156, "b": 9.447, "c": 9.737}, "sites": [["Er", "8l", 0, 0.3031, 0.2352], ["Er", "8m", 0.1939, 0, 0.1727], ["Er", "8n", 0.2841, 0.3204, 0], ["Ni", "4g", 0, 0.1507, 0], ["Ni", "4i", 0, 0, 0.3781], ["Ga", "2b", 0, 0.5, 0.5], ["Ga", "2d", 0.5, 0, 0.5]], "relaxed_in": "r²SCAN", "starting_structure": "a calculated one from the Materials Project"}, "ground_state": {"method": "r²SCAN", "program": "our DFT code", "energy_above_hull_meV_per_atom": 0, "magnetic_order_without_4f_moments": "none"}, "notes_on_the_results": {"notes": ["In 10²¹ V/m², Vzz comes out as +11.2 (asymmetry 0.78) at Er1, −2.58 (asymmetry 0.98) at Er2 and −19.0 (asymmetry 0.15) at Er3. That isn't given as a value, since the 4f electrons are frozen as a round shell, which leaves out their own gradient.", "By Löwdin's projections, Ga1's p orbital along the axis of Vzz holds 0.93 electrons, and the two across it 0.93 each on average; Ga2's p orbital along the axis of Vzz holds 0.84 electrons, and the two across it 0.90 each on average. These counts move charge from anions to cations, so they compare only between sites with like neighbours, and to about 0.03 electron. In our tests an imbalance of under 0.2 electron followed the gradient poorly.", "The gradient at Ni1 and Ni2 is less sure than the known error says. In our repeats of gradients over 0.3 × 10²¹ V/m² that passed our other checks, our DFT code's and VASP's sizes differed by over a quarter at 17 of 48 sites of Ni and 12 of 44 of Ir, against 4% of all others.", "At Ni1 and Ni2, a coarser mesh of k-points may change the gradient by up to a quarter, or by 0.04 × 10²¹ V/m² where it is small.", "Where the asymmetry is near 1, Vzz's sign and axis say little."]}, "run_times": {"this_property": ["Our DFT code, r²SCAN single point with electric field gradients, 2 runs (18 atoms): 28 s (6×6×6 k-mesh) and 63 s (500 k-points) on 16 vCPUs (AMD EPYC).", "Our DFT code, r²SCAN single point (18 atoms, 6×6×6 k-mesh): 34 s on 16 vCPUs (AMD EPYC).", "Together these used 33 vCPU-minutes."]}}